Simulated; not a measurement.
{"formula": "YTiSbO6", "space_group": "P-31c", "property": "electric field gradients and quadrupole couplings", "method": {"name": "r²SCAN", "program": "dft", "known_error": "In our tests on 74 crystals, 83 quadrupole couplings of various elements lay typically 10% from the measured ones, and within 25% four times in five, though small ones can be far off."}, "notes": ["The gradients are for atoms at rest. Vzz is the tensor's principal value of largest size. A coupling is the size of eQVzz/h, for the isotope's tabulated quadrupole moment Q (Stone, IAEA, INDC(NDS)-0833, 2021).", "Spin–orbit coupling is left out, which can move the gradients at and beside Sb. In our tests it moved some heavy elements' by next to nothing, and Bi's in Bi₂Se₃ by over half.", "The remaining notes are on the crystal's structure and ground state.", "In a wide-gap oxide of Ti, V, Nb, Ta, Mo or W, the gap in r²SCAN is typically 0 to 15% below the measured edge of absorption, by our tests."], "structure": {"cell": {"a": 5.17, "c": 9.718}, "sites": [["Y", "2b", 0, 0, 0], ["Ti", "2c", "1/3", "2/3", 0.25], ["Sb", "2d", "2/3", "1/3", 0.25], ["O", "12i", 0.002, 0.3626, 0.1392]], "relaxed_in": "r²SCAN", "starting_structure": "a calculated one from the Alexandria database"}, "values": {"sites": {"Y": {"Vzz_1e21_V_per_m2": -1.63, "asymmetry": 0.0}, "Ti": {"Vzz_1e21_V_per_m2": 1.73, "asymmetry": 0.0, "isotope": "49Ti", "quadrupole_coupling_size_MHz": 10.3, "highest_NQR_line_MHz": 2.21}, "Sb": {"Vzz_1e21_V_per_m2": 2.64, "asymmetry": 0.0, "Vzz_axis": "along c", "isotope": "121Sb", "quadrupole_coupling_size_MHz": 34.7, "highest_NQR_line_MHz": 10.4}, "O": {"Vzz_1e21_V_per_m2": 6.36, "asymmetry": 0.54, "isotope": "17O", "quadrupole_coupling_size_MHz": 3.94, "highest_NQR_line_MHz": 1.12}}}, "ground_state": {"method": "r²SCAN", "program": "dft", "energy_above_hull_meV_per_atom": 20, "magnetic_order": "none"}, "notes_on_the_results": {"notes": ["By Löwdin's projections, Sb's p orbital along the axis of Vzz holds 0.58 electrons, and the two across it 0.59 each on average. These counts move charge from anions to cations, so they compare only between sites with like neighbours, and to about 0.03 electron. In our tests an imbalance of under 0.2 electron followed the gradient poorly."]}, "run_times": {"this_property": ["r²SCAN single point with electric field gradients (18 atoms, 196 k-points): 10 s on 4 vCPUs (AMD EPYC).", "r²SCAN single point (18 atoms, 196 k-points): 17 s on 4 vCPUs (AMD EPYC).", "Together these used 1.8 vCPU-minutes."]}}